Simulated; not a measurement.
{"title": "On α-AlF₃(01-12) at its fivefold site, one Al atom takes 1 hfac in exchange for the surface's halide", "sort": "ligand exchange", "process": "A model of a step in thermal atomic layer etching. Materials and reagents are varied systematically, so this pair needn't be a known or workable etch.", "surface": "α-AlF₃(01-12) at its fivefold site. The reacting atom is one of the top Al atoms, chosen for its low coordination. It starts with 5 F as neighbours, of which no F is terminal.", "notation": "Each energy is that of its equation's right side less the left, so it's negative where energy is released. What isn't in square brackets is a gas. hfac is hexafluoroacetylacetonate.", "series": [{"series": "On fluorides and fluorinated surfaces, a metal atom takes 1 hfac in exchange for the surface's halide", "what_changes": "the surface", "here": "α-AlF₃(01-12) at its fivefold site"}, {"series": "On surfaces of AlF₃, a metal atom takes 1 hfac in exchange for the surface's halide", "what_changes": "the face or the site", "here": "α-AlF₃(01-12) at its fivefold site"}, {"series": "On the fivefold site of the (01-12) face of a trifluoride of corner-sharing octahedra, a metal atom takes 1 hfac in exchange for the surface's halide", "what_changes": "the compound", "here": "AlF₃"}, {"series": "On α-AlF₃(01-12) at its fivefold site, one Al atom takes 1 of an anionic ligand in exchange for the surface's halide", "what_changes": "the ligand", "here": "hfac"}, {"series": "On α-AlF₃(01-12) at its fivefold site, one Al atom takes one hfac after another", "what_changes": "their number", "here": 1}], "method": {"slab": "The slab was cut from the crystal, at r²SCAN+rVV10's lattice, as a stoichiometric and nonpolar one whose ending the learned potential PET-MAD chose. Both its sides were relaxed in r²SCAN+rVV10 before its lowest atoms were held. For this record DFT relaxed all but the 56 held atoms of the slab's 192 (Al₄₈F₁₄₄), in a periodic cell of 13.87 by 13.87 Å at 88° (1.92 nm²) that is 30 Å high.", "dft": "Plane-wave PAW DFT in our DFT code, with a cutoff of 570 eV (around which the plane waves fade out), the Γ point alone, Gaussian smearing of 0.02 eV and a dipole correction. Each gas is one molecule in a box, at the same cutoff. Structures were converged on r²SCAN+rVV10's own forces, to 0.03 eV/Å unless a doubt says otherwise, by our optimiser, in which a learned potential only chooses the next point. Each energy is then a single point with a search for lower electronic states, magnetic ones included. The values in HSE06-D3(BJ), rev-vdW-DF2, RPBE and ωB97M-V are such single points on r²SCAN+rVV10's structures, and not those methods' own minima or saddles. RPBE has no dispersion term, so can put a state that dispersion binds, as it does a large adsorbed molecule, far too high.", "search": "Each changed surface was searched with the potential PET-MAD-S 1.6, learned from r²SCAN without spin, with D3(BJ) added, in 144 to 576 relaxations from random starts, short hot dynamics, ligands placed anew and hops of anions. Only forms in which every ligand is whole and bonded to the reacting atom, and no other metal atom has moved by over 1.6 Å, were counted. Those counts include a deeper search, from new starts and with more moves of anions, for the surface without its Al atom and 3 F. The vacancy was also searched without the limit on moves. More starts were then made from these states' forms and their relatives' (with other ligands, or more or fewer, on this slab or a like one), and most were first relaxed and ranked with a second learned potential. Such a start led DFT to the given form of [the surface without its Al atom and 3 F, with its other metal atoms free to change sites]. This record's counts and times leave out that ranking, and the starts that weren't kept. Molecules' shapes and spins were searched with the learned potential OrbMol-v2. DFT relaxed the lowest one or few of each, and its own lowest is given. A lower form may exist.", "crystal": "The bulk crystal is AlF₃ in the space group R-3c, relaxed in r²SCAN+rVV10, with a 5×5×5 mesh of k-points."}, "known_errors": ["This sort missed our check against the temperatures at which chlorosilanes and TiCl₄ begin to etch fluoride powders, which tests only an order. Over 17 cases, the energy of an atom's whole removal from one flat face in r²SCAN+rVV10 put 28 of 38 like pairs (74%) in the measured order, where the mark was 75% and chance gives 50%. Those cases rest on seven slabs, and no other ligand or sort of surface was tested.", "A search with twice the effort and another seed led DFT to a form of one of the changed surfaces over 0.1 eV lower in 11 of 46 repeated cases (by up to 1.33 eV). Those repeats were made without any deeper search. On halides, slabs with 1.5 to 2.1 times the atoms changed 12 cases' energies by 0.076 eV on average (2.1% of their mean size), and by at most 0.22. VASP, on the same structures and where it found the same total moments, changed 26 cases' energies by 0.035 eV on average (1.3% of their mean size), and by at most 0.18. A finer k-mesh changed 24 cases' energies by 0.007 eV on average (0.2% of their mean size), and by at most 0.08.", "With two or more ligands on the atom, one search alone can miss a far lower form. ", "Molecules and crystals passed our check of the changes between like cases, against measured or tabulated enthalpies, which include the vibrations that these energies lack. r²SCAN+rVV10's mean errors, with their shares of the enthalpies' mean size, were 0.17 eV (5%) for 19 sublimations of halides, 0.10 eV (9%) for 13 gaseous dimers and adducts, 0.31 eV (33%) for 9 gas reactions that each exchange two to four F for Cl (half of it from InF₃ alone) and 0.33 eV (35%) for 4 reactions that form gaseous acetylacetonates. In the first two groups its values mostly lie above the enthalpies. On r²SCAN+rVV10's structures the four shares were 4, 8, 50 and 52% in HSE06-D3(BJ); 11, 10, 39 and 46% in rev-vdW-DF2; 43, 42, 41 and 53% in RPBE; 4, 5, 35 and 24% in ωB97M-V.", "Energies are electronic ones, extrapolated to no smearing, with no zero-point, thermal or entropy terms and no spin–orbit coupling. They hold for this slab and coverage, and the slab's size wasn't varied for this case.", "These are differences between minima. No barrier was calculated, nor any decomposition of the ligands, and each gas is the one written molecule, though some would condense or form larger ones."], "values": [{"quantity": "energy to take up the last ligand from its acid", "definition": "[the starting surface] + Hhfac → [the surface with 1 hfac on its Al atom and 1 F fewer] + HF", "eV": {"r²SCAN+rVV10": -1.25, "HSE06-D3(BJ)": -0.93, "rev-vdW-DF2": -0.86, "RPBE": 0.42, "ωB97M-V": -1.21}, "agreement": "The 4 methods with dispersion agree on the sign, and span 0.39 eV, or 31% of r²SCAN+rVV10's value. RPBE, without dispersion, has the opposite sign to r²SCAN+rVV10."}, {"quantity": "energy for the atom to leave with its ligands", "definition": "[the surface with 1 hfac on its Al atom and 1 F fewer] → [the surface without its Al atom and 3 F] + AlF₂(hfac)", "eV": {"r²SCAN+rVV10": 6.0, "HSE06-D3(BJ)": 5.23, "rev-vdW-DF2": 4.82, "RPBE": 2.17, "ωB97M-V": 5.74}, "agreement": "The 4 methods with dispersion agree on the sign, and span 1.18 eV, or 20% of r²SCAN+rVV10's value. RPBE, without dispersion, has the same sign as r²SCAN+rVV10."}, {"quantity": "energy for the atom to leave as its plain halide", "definition": "[the starting surface] → [the surface without its Al atom and 3 F] + AlF₃", "eV": {"r²SCAN+rVV10": 5.7, "HSE06-D3(BJ)": 5.23, "rev-vdW-DF2": 4.76, "RPBE": 3.24, "ωB97M-V": 5.46}, "agreement": "The 4 methods with dispersion agree on the sign, and span 0.94 eV, or 16% of r²SCAN+rVV10's value. RPBE, without dispersion, has the same sign as r²SCAN+rVV10."}, {"quantity": "energy of the whole removal from this site", "definition": "[the starting surface] + Hhfac → [the surface without its Al atom and 3 F] + AlF₂(hfac) + HF", "eV": {"r²SCAN+rVV10": 4.75, "HSE06-D3(BJ)": 4.3, "rev-vdW-DF2": 3.95, "RPBE": 2.58, "ωB97M-V": 4.53}, "agreement": "The 4 methods with dispersion agree on the sign, and span 0.80 eV, or 17% of r²SCAN+rVV10's value. RPBE, without dispersion, has the same sign as r²SCAN+rVV10."}, {"quantity": "energy of the vacancy's healing", "definition": "[the surface without its Al atom and 3 F] → [the surface without its Al atom and 3 F, with its other metal atoms free to change sites]", "eV": {"r²SCAN+rVV10": -0.71, "HSE06-D3(BJ)": -0.54, "rev-vdW-DF2": -0.72, "RPBE": -0.78, "ωB97M-V": -0.74}, "agreement": "The 4 methods with dispersion agree on the sign, and span 0.20 eV, or 28% of r²SCAN+rVV10's value. RPBE, without dispersion, has the same sign as r²SCAN+rVV10."}, {"quantity": "energy of the whole removal from the bulk crystal", "definition": "[one Al atom's share of the bulk crystal] + Hhfac → AlF₂(hfac) + HF", "eV": {"r²SCAN+rVV10": 2.48, "HSE06-D3(BJ)": 2.2, "rev-vdW-DF2": 2.03, "RPBE": 1.16, "ωB97M-V": 2.32}, "agreement": "The 4 methods with dispersion agree on the sign, and span 0.45 eV, or 18% of r²SCAN+rVV10's value. RPBE, without dispersion, has the same sign as r²SCAN+rVV10."}], "notes": ["The energies of leaving and removal are to the vacancy at the atom's own site. Adding the energy of healing gives them once its neighbours have moved."], "states": {"about": "All of these are r²SCAN+rVV10's, unless a key names another method. An atom's number is its place in the cell, and a bonded neighbour is any atom within about 1.3 times the sum of the covalent radii. A slab's gap and edges are those of the whole thin slab at its k-points, surface states and underside included, so they aren't the material's own. Where a molecule has no bound empty level, its LUMO is a state of its box. The dipole is the whole cell's, and is positive where its positive end is on top. Numbers differ from state to state. Positions are those of the reacting atom, its ligands and their bonded neighbours, or of the atoms around a vacancy, with the vacuum along +z.", "each": [{"state": "the starting surface", "formula": "Al₄₈F₁₄₄", "bonded_neighbours_Å": {"Al16": "F102 1.73, F103 1.75, F101 1.76, F100 1.76, F104 1.76"}, "bonds_that_tie_it_to_the_surface_Å": {"Al16": [1.73, 1.75, 1.76, 1.76, 1.76]}, "bader_charges_e": {"Al16": 2.66}, "gap_eV": {"r²SCAN+rVV10": 6.76, "HSE06-D3(BJ)": 8.2}, "band_edges_from_the_vacuum_eV": {"r²SCAN+rVV10": {"highest_filled": -10.18, "lowest_empty": -3.42}, "HSE06-D3(BJ)": {"highest_filled": -11.37, "lowest_empty": -3.17}}, "dipole_e_Å": 0.0, "positions_Å": "Al16 10.92 3.88 14.53; F100 12.66 4.09 14.42; F101 10.80 5.52 15.13; F102 10.51 4.20 12.88; F103 9.29 3.56 15.10; F104 11.20 2.14 14.41"}, {"state": "the surface with 1 hfac on its Al atom and 1 F fewer", "formula": "Al₄₈C₅HO₂F₁₄₉", "other_starts_relaxed_by_dft_lie_higher_by_eV": [0.01, 0.24], "bonded_neighbours_Å": {"Al16": "F104 1.79, F103 1.79, F101 1.79, F102 1.82, F100 1.83, O204 1.86"}, "bonds_that_tie_it_to_the_surface_Å": {"Al16": [1.79, 1.79, 1.79, 1.82, 1.83]}, "ligands'_bonds_to_metal_atoms_Å": ["hfac: O192–Al45 1.80, F195–Al44 2.05, O204–Al16 1.86"], "rise_from_its_starting_place_Å": 0.19, "bader_charges_e": {"Al16": 2.66, "O192": -1.34, "O204": -1.31, "sum over the ligands": -0.85}, "gap_eV": {"r²SCAN+rVV10": 3.33, "HSE06-D3(BJ)": 4.19}, "band_edges_from_the_vacuum_eV": {"r²SCAN+rVV10": {"highest_filled": -8.41, "lowest_empty": -5.08}, "HSE06-D3(BJ)": {"highest_filled": -8.93, "lowest_empty": -4.74}}, "dipole_e_Å": 0.96, "positions_Å": "Al16 10.97 3.82 14.72; Al44 14.56 7.33 14.61; Al45 14.44 3.85 14.77; F100 12.73 4.12 14.30; F101 10.75 5.58 15.02; F102 10.58 4.12 12.97; F103 9.24 3.54 15.06; F104 11.23 2.09 14.39; O192 14.14 4.29 16.49; C193 13.75 5.12 17.35; C194 14.81 6.16 17.73; F195 14.99 7.02 16.60; F196 15.99 5.61 17.93; F197 14.49 6.95 18.72; C198 12.52 5.16 17.98; C199 11.44 4.37 17.54; C200 10.12 4.45 18.33; F201 10.34 4.72 19.62; F202 9.45 3.32 18.24; F203 9.38 5.44 17.81; O204 11.43 3.65 16.51; H205 12.36 5.85 18.79"}, {"state": "Hhfac", "formula": "C₅H₂O₂F₆", "bonded_neighbours_Å": {"H1": "O14 1.01"}, "bader_charges_e": {"H1": 0.65, "O14": -1.16}}, {"state": "HF", "formula": "HF", "bonded_neighbours_Å": {"H1": "F2 0.92"}, "bader_charges_e": {"H1": 0.72, "F2": -0.72}}, {"state": "the surface without its Al atom and 3 F", "formula": "Al₄₇F₁₄₁", "other_starts_relaxed_by_dft_lie_higher_by_eV": [0.11, 0.18, 0.31], "bonded_neighbours_Å": {"F100": "Al14 1.70", "F101": "Al17 1.64", "Al35": "F176 1.64, F146 1.74, F91 1.78, F103 1.85, F141 1.87", "Al15": "F174 1.64, F98 1.77, F97 1.80, F99 1.82, F137 1.84", "Al17": "F101 1.64, F60 1.76, F114 1.81, F64 1.83, F102 1.83", "Al44": "F179 1.64, F171 1.72, F166 1.77, F167 1.85, F172 1.88", "F99": "Al43 1.78, Al15 1.82", "Al43": "F170 1.73, F168 1.75, F172 1.76, F169 1.77, F99 1.78"}, "gap_eV": {"r²SCAN+rVV10": 6.02, "HSE06-D3(BJ)": 7.42}, "dipole_e_Å": 0.46, "positions_Å": "Al15 11.12 7.30 14.75; Al17 10.87 0.34 14.80; Al35 7.53 3.87 14.70; Al43 14.56 7.33 14.50; Al44 14.53 3.80 14.86; F99 12.89 7.02 15.03; F100 10.51 4.28 12.85; F101 11.01 1.89 15.33"}, {"state": "AlF₂(hfac)", "formula": "AlC₅HO₂F₈", "bonded_neighbours_Å": {"Al1": "F2 1.64, F3 1.64, O16 1.82, O4 1.82"}, "bader_charges_e": {"Al1": 2.61, "F2": -0.87, "F3": -0.87, "O4": -1.31, "O16": -1.31}, "homo_lumo_gap_eV": {"r²SCAN+rVV10": 3.55, "HSE06-D3(BJ)": 4.41}, "positions_Å": "Al1 7.11 9.56 8.10; F2 6.33 9.22 9.50; F3 6.27 9.94 6.75; O4 8.37 10.83 8.40; C5 9.63 10.67 8.32; C6 10.43 11.94 8.63; F7 11.75 11.74 8.53; F8 10.09 12.91 7.77; F9 10.16 12.36 9.87; C10 10.29 9.49 7.99; C11 9.55 8.34 7.71; C12 10.28 7.04 7.35; F13 11.60 7.19 7.33; F14 9.97 6.09 8.24; F15 9.88 6.63 6.14; O16 8.29 8.24 7.72; H17 11.36 9.47 7.94"}, {"state": "AlF₃", "formula": "AlF₃", "bonded_neighbours_Å": {"Al1": "F4 1.63, F3 1.63, F2 1.63"}, "bader_charges_e": {"Al1": 2.6, "F4": -0.87}}, {"state": "the surface without its Al atom and 3 F, with its other metal atoms free to change sites", "formula": "Al₄₇F₁₄₁", "other_starts_relaxed_by_dft_lie_higher_by_eV": [0.34, 0.46, 0.76, 0.89], "bonded_neighbours_Å": {"Al44": "F101 1.77, F100 1.78, F99 1.81, F91 1.90, F102 1.93, F142 1.97", "F102": "Al17 1.89, Al44 1.93", "F99": "Al44 1.81, Al15 1.90", "F100": "Al44 1.78, Al14 1.80", "F101": "Al44 1.77, Al35 1.84", "Al35": "F177 1.63, F175 1.81, F104 1.82, F178 1.83, F101 1.84", "Al16": "F136 1.76, F149 1.78, F105 1.80, F178 1.82, F104 1.82, F103 1.83", "Al33": "F171 1.63, F148 1.77, F147 1.80, F172 1.81, F166 1.89"}, "gap_eV": {"r²SCAN+rVV10": 6.68, "HSE06-D3(BJ)": 8.1}, "dipole_e_Å": 0.27}]}, "run_times": ["r²SCAN+rVV10 relaxation in our DFT code, with the learned potential PET-MAD choosing the steps, 13 runs (188 to 205 atoms): 57 to 247 s each on 16 vCPUs (AMD EPYC, AMD EPYC 9755, Intel Xeon 6975P-C).", "r²SCAN+rVV10 single point in our DFT code, with a search for lower electronic states, 13 runs (188 to 205 atoms): 75 to 232 s each on 16 vCPUs (AMD EPYC, AMD EPYC 9755, Intel Xeon 6975P-C).", "search for low forms with the learned potential PET-MAD and D3(BJ), 3 runs (188 to 205 atoms): 2,826 to 7,490 s each on 16 vCPUs (AMD EPYC).", "search for low forms with the learned potential PET-MAD and D3(BJ), 3 runs (188 to 192 atoms): 2,976 to 3,801 s each on 32 vCPUs (AMD EPYC).", "rev-vdW-DF2 single point in our DFT code, with a search for lower electronic states, 4 runs (188 to 205 atoms): 57 to 162 s each on 16 vCPUs (AMD EPYC, AMD EPYC 9755).", "RPBE single point in our DFT code, with a search for lower electronic states, 4 runs (188 to 205 atoms): 40 to 109 s each on 16 vCPUs (AMD EPYC, AMD EPYC 9755).", "HSE06-D3(BJ) single point in our DFT code, with a search for lower electronic states, 2 runs (188 to 192 atoms): 16 to 24 s each on one H200.", "ωB97M-V single point in our DFT code, with a search for lower electronic states, 2 runs (188 to 192 atoms): 45 to 52 s each on one H200.", "HSE06-D3(BJ) single point in our DFT code, with a search for lower electronic states, 2 runs (188 to 205 atoms): 25 to 29 s each on one H100.", "ωB97M-V single point in our DFT code, with a search for lower electronic states, 2 runs (188 to 205 atoms): 46 to 69 s each on one H100.", "search for a molecule's low forms with the learned potential OrbMol-v2, 4 runs (2 to 17 atoms): 16 to 102 s each on 8 vCPUs (AMD EPYC).", "r²SCAN+rVV10 relaxation of a molecule in our DFT code, with the learned potential OrbMol-v2 choosing the steps, 4 runs (2 to 17 atoms): 12 to 27 s each on 16 vCPUs (AMD EPYC).", "r²SCAN+rVV10 single point of a molecule in our DFT code, with a search for lower electronic states, 2 runs (15 to 17 atoms): 29 to 34 s each on 16 vCPUs (AMD EPYC).", "rev-vdW-DF2 single point of a molecule in our DFT code, with a search for lower electronic states, 2 runs (15 to 17 atoms): 20 to 24 s each on 16 vCPUs (AMD EPYC).", "RPBE single point of a molecule in our DFT code, with a search for lower electronic states, 2 runs (15 to 17 atoms): 13 to 14 s each on 16 vCPUs (AMD EPYC).", "HSE06-D3(BJ) single point of a molecule in our DFT code, with a search for lower electronic states, 2 runs (15 to 17 atoms): 11 to 19 s each on one H200.", "ωB97M-V single point of a molecule in our DFT code, with a search for lower electronic states (15 atoms): 22 s on one H200.", "r²SCAN+rVV10 single point of a molecule in our DFT code, with a search for lower electronic states, 2 runs (2 to 4 atoms): 29 to 32 s each on 8 vCPUs (AMD EPYC).", "rev-vdW-DF2 single point of a molecule in our DFT code, with a search for lower electronic states, 2 runs (2 to 4 atoms): 18 s each on 8 vCPUs (AMD EPYC).", "RPBE single point of a molecule in our DFT code, with a search for lower electronic states, 2 runs (2 to 4 atoms): 9 to 10 s each on 8 vCPUs (AMD EPYC).", "HSE06-D3(BJ) single point of a molecule in our DFT code, with a search for lower electronic states, 2 runs (2 to 4 atoms): 19 to 20 s each on 8 vCPUs (AMD EPYC).", "ωB97M-V single point of a molecule in our DFT code, with a search for lower electronic states, 2 runs (2 to 4 atoms): 63 to 66 s each on 8 vCPUs (AMD EPYC).", "ωB97M-V single point of a molecule in our DFT code, with a search for lower electronic states (17 atoms): 25 s on one H100.", "r²SCAN+rVV10 single point of the bulk crystal in our DFT code, with a search for lower electronic states (8 atoms): 4 s on 16 vCPUs (AMD EPYC).", "rev-vdW-DF2 single point of the bulk crystal in our DFT code, with a search for lower electronic states (8 atoms): 4 s on 16 vCPUs (AMD EPYC).", "RPBE single point of the bulk crystal in our DFT code, with a search for lower electronic states (8 atoms): 3 s on 16 vCPUs (AMD EPYC).", "HSE06-D3(BJ) single point of the bulk crystal in our DFT code, with a search for lower electronic states (8 atoms): 42 s on 16 vCPUs (AMD EPYC).", "ωB97M-V single point of the bulk crystal in our DFT code, with a search for lower electronic states (8 atoms): 23 s on one H200."]}